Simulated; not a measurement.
{"formula": "Y3CF3", "space_group": "R-3", "property": "Bader charges", "method": {"name": "r²SCAN, with Bader's analysis of the density", "program": "our DFT code", "known_error": "In our tests on over 100 crystals, our DFT code's and VASP's mean charges of an element differed by 0.01 e in the median, and by about 0.3 e at most, in perchlorates, where our DFT code's match a calculation with all the electrons."}, "notes": ["A Bader charge is not an oxidation state: in a salt it's usually smaller, and in an alloy it also counts how the atoms share the space.", "Our own script averages the atoms' charges, and gives any maximum of the density on a bond between two like atoms of a non-metal or metalloid to those atoms.", "Electrons between the atoms, as in an electride, count as an atom's unless the density has a maximum there.", "The remaining notes are on the crystal's structure and ground state.", "Without a U, r²SCAN can turn an insulating oxide or halide with moments into a metal."], "caution": "The crystal's structure or ground state is in some doubt; see the notes after the results.", "values": {"mean_charges_e": {"Y": 1.83, "C": -2.5, "F": -0.88}, "mean_basin_volumes_Å3": {"Y": 15.6, "C": 21.7, "F": 13.0}, "electrons_outside_the_atoms_per_formula_unit": 0.33}, "structure": {"cell": {"a": 6.369, "c": 19.085}, "sites": [["Y", "18f", 0.0005, 0.3588, 0.4264], ["C", "6c", 0, 0, 0.167], ["F", "18f", 0.0073, 0.3078, 0.6289]], "relaxed_in": "r²SCAN", "starting_structure": "a calculated one from the Alexandria database"}, "ground_state": {"method": "r²SCAN", "program": "our DFT code", "energy_above_hull_meV_per_atom": 90, "magnetic_order": "ferromagnetic", "kind_of_order_is_decided_in_this_method": false}, "notes_on_the_results": {"notes": ["The density has maxima away from the nuclei, whose 0.33 electrons per formula unit belong to no atom.", "The basins leave out 4% of the cell, where the density is under 0.001 electrons per bohr³ or belongs to no atom.", "The remaining notes are on the crystal's structure and ground state.", "DFT often gives a metal weak moments that the real one lacks, so this one's may not be real."]}, "run_times": {"this_property": ["Our DFT code, r²SCAN single point with Bader charges (14 atoms, 432 k-points, spin-polarised): 35 s on 16 vCPUs (AMD EPYC)."]}}